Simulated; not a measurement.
{"formula": "Hg3SeS2", "space_group": "Cmc2_1", "property": "surface energy and work function", "of": {"face": "(0 0 1)", "terminations": ["half a plane of Hg, with SeS2 at 2.55 Å beneath it as cut", "half a plane of Hg, with Hg at 0.13 Å beneath it as cut"]}, "method": {"name": "r²SCAN+rVV10 on a slab", "program": "dft", "known_error": "In our r²SCAN tests, work functions were 0.2 eV too low on average and up to 0.7 (37 faces of 16 crystals), and five elements' mean surface energies within 21% of measurement; compounds' are untested."}, "notes": ["The surface stress is rough: in our test on one face of a metal, it went from 0.8 to 1.9 N/m with the mesh and the thickness.", "The cut leaves half of one plane on each side, and a face that ends in a whole plane can have very different values.", "The cut breaks 6.5 Hg–S (2.55 to 2.56 Å) and 4.3 Hg–Se (2.66 to 2.67 Å) bonds per nm², for the two new faces together.", "The slab's two sides differ, so its energy and stress are their means, and any pair of numbers is in the order of the terminations.", "The slab is bare and stoichiometric. A learned potential (PET-OMat) chose its cut and starting positions, from which r²SCAN+rVV10 relaxed it, with its middle held. A reconstruction may have been missed, and no other thickness was tried.", "The values leave out spin–orbit coupling."], "caution": "Some of these results are doubtful; see the notes after them.", "structure": {"cell": {"a": 12.68, "b": 7.314, "c": 6.909}, "sites": [["Hg", "4a", 0, 0.1765, 0], ["Hg", "8b", 0.1714, 0.338, 0.4805], ["Se", "4a", 0, 0.1703, 0.613], ["S", "8b", 0.1686, 0.3351, 0.1106]], "relaxed_in": "r²SCAN+rVV10", "starting_structure": "a calculated one from the Alexandria database", "slab": {"atoms": 24, "thickness_A": 13.8, "surface_cell": {"a": 7.31, "b": 7.32, "gamma": 60.0}}}, "values": {"mean_surface_energy_J_per_m2": 0.48, "work_function_eV": [5.08, 5.34], "mean_tensile_surface_stress_averaged_over_directions_N_per_m": 0.1, "outer_atoms_move_out_from_slab_middle_A": [{"Hg": -2.08}, {"Hg": -0.71}]}, "ground_state": {"method": "r²SCAN+rVV10", "program": "dft", "energy_above_hull_meV_per_atom": 40, "magnetic_order": "none"}, "notes_on_the_results": {"notes": ["Relaxing forms new Hg–Se bonds of 2.46 Å in place of severed ones.", "It moves Hg atoms by up to 2.9 Å, so the values are of a face that has rearranged, and may no longer end as it was cut.", "The remaining notes are on the crystal's structure and ground state.", "The ground state's bands, in r²SCAN+rVV10, touch or overlap only slightly, and that functional can close a real gap."]}, "run_times": {"this_property": ["The learned potential PET-OMat, first guess at the structure, which DFT may not use (12 atoms): 20 s on 4 vCPUs (AMD EPYC).", "The learned potential PET-OMat, screening and relaxations of candidate slabs, 3 runs (at most 112 atoms): from 87 s (1 face) to 3.7 min (12 faces) on 16 vCPUs, summing to 7.0 min.", "r²SCAN+rVV10 relaxation in a fixed cell, 4 runs (24 atoms, cell with vacuum): from 42 s (30 k-points, 7 steps) to 2.0 min (25 k-points, 6 steps) on 16 vCPUs (Intel Xeon), summing to 5.7 min.", "r²SCAN+rVV10 single point, 7 runs: from 29 s (12 atoms, 640 k-points) to 2.0 min (24 atoms, 64 k-points, cell with vacuum) on 16 vCPUs (Intel Xeon), summing to 8.1 min.", "r²SCAN+rVV10 single point with band energies (24 atoms, 64 k-points, bands at 20 k-points, cell with vacuum): 1.9 min on 16 vCPUs (Intel Xeon).", "Together these used 6.0 vCPU-hours.", "These runs were for 4 cuts of its faces together."]}}